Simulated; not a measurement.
{"subject": "A step of wet etching: the Si–N bond of Si(NH₂)₃–NHSiH₃, attacked in water by H₃PO₄ with H₃O⁺, with 3 further water molecules", "context": "The cluster is a free molecule that stands for one site of silicon nitride, with no lattice to hold it. The etchant is met in hot phosphoric acid. Clusters and etchants are crossed systematically, so this needn't be a workable etch, and one step's rate isn't a film's etch rate.", "cluster_smiles": "N[Si:1](N)(N)[NH:2][SiH3]", "etchant_smiles": "[OH:3]P(O)(O)=O.[OH3+]", "numbered_atoms": "1 is the centre, 2 leaves it, and 3 or an atom like it attacks. Protons on N, O, S and halogens are free to move, so the names are of the starting forms.", "total_charge": 1, "method": {"search": "A learned potential (OrbMol-v2), with a correction for the solvent that we fitted to DFT, searched at random for the complexes, intermediates and saddles, with protons passing directly or by way of the other molecules. It kept only paths on which the named etchant breaks the named bond, though a water may bind the centre too, and which leave the cluster's other bonds whole. So an attack by another of the molecules, on another bond or on a capping group may be faster. Most of that search ran on a quicker network that we taught to copy the potential, which then refined the lowest. All structures are closed shells, so no path by way of radicals, or of the solid's own electrons and holes, was searched.", "structures_and_vibrations": "B3LYP-D4 in PySCF, in a C-PCM continuum of water with SMD's radii (but at least 2 Å for metals), then converged the lowest candidates, followed each saddle downhill to both its ends by relaxations in short steps, and gave the vibrations, by differences of its forces. Its basis is def2-SVP on H to F, and def2-TZVP on heavier atoms without the main groups' f functions, with diffuse functions on N, chalcogens and halogens. Every structure, vibration and energy here is from DFT or beyond. ", "energies": "Final energies are single points by PySCF, in the def2-TZVPD basis with density fitting, in SMD's continuum of water at 25 °C, with SMD18's radii for Br and I and at least 2 Å for each metal. Elements past Kr have def2's scalar-relativistic core potentials, and there is no other relativity, no spin–orbit coupling and no counterpoise correction. The second continuum is C-PCM, with 1.2 times the van der Waals radii (1.32 Å for H, and at least 2.4 Å for metals) and no surface tensions. The values in a vacuum are on the same structures. There most ions with two or more negative charges don't bind their last electrons, which only the basis holds in. CCSD(T) is a composite estimate of its basis limit in a vacuum, with ωB97M-V's solvation energy added: Hartree–Fock in quadruple zeta, MP2's correlation extrapolated from triple and quadruple zeta (both by PySCF), and Psi4's DLPNO-CCSD(T) less its local MP2 in triple zeta, with its normal cut-offs, but for a tight one on pairs and looser ones on triples. The bases are jun-cc-pV(n+d)Z for H, B to F and Al to Cl, cc-pwCVnZ for the d block, and aug-cc-pwCVnZ less its highest diffuse shell for the heavier p block, with core potentials from Cu on. The d block's outer cores and the heavier p block's d shells are correlated, and other cores are frozen. On 14 small reactions of ours, the local approximation was 0.014 eV (0.6% of their mean size) from canonical CCSD(T) on average, and at most 0.04 eV (3%), and bound every complex a little too weakly.", "charges_and_bond_orders": "Charges, Wiberg's bond orders (both in intrinsic atomic orbitals) and frontier levels are ωB97M-V's in SMD. Atoms are numbered by their lines in that point's own structure, and angles are in degrees.", "free_energies": "A free energy adds to each method's energy the zero-point and thermal terms of a rigid rotor and harmonic oscillator, with Grimme's free-rotor entropy for soft modes, at 1 mol/L. Each state is the lowest arrangement that was found for it, with no symmetry number or entropy of conformers, so values are for one bond. Changes of conformer and of hydrogen bonds, the moves of protons away from an intermediate's centre or within the reactants' and products' complexes, and a metal's uptake of water are all taken to be fast.", "barriers_and_rates": "The barrier is the largest rise in free energy along the path, from the separate reactants, their complex, or any intermediate that is reached before that rise's top. B3LYP-D4, with estimated thermal terms, judges which minima off the path are so reached. But where such a minimum seemed deep enough to raise the barrier, and its way in lay within about 30 kJ/mol of that top, ωB97M-V at 25 °C settles it for all methods. Every method's barrier is along the path that is lowest by ωB97M-V, which needn't be its own lowest. Rates are Eyring's, with no tunnelling or recrossing. The continuum is that of pure water at 25 °C at every temperature, which is a rough stand-in for a hot or concentrated bath, and its own entropy is counted in the energy. Bringing molecules together costs a gas's entropy here, so a barrier from the separate reactants probably grows too fast with temperature, by roughly 15 kJ/mol in 100 K, and these rates give no reliable activation energy."}, "known_errors": "These calculations missed their check against measurements, in every method. On 31 measured rates of molecules in water, ωB97M-V's barriers are 13 kJ/mol (17%) off on average, which is over a hundredfold in rate. It orders 49 of 53 clearly different pairs of molecules' rates rightly, but its differences are about as far off as the measured ones are large. Against 19 etch rates of Si, Ge and their compounds, each taken as one site's barrier, it's 27 kJ/mol (30%) off, and orders only 16 of 21 clear pairs rightly, so it doesn't predict selectivities. Its 22 activation energies are 30 kJ/mol (51%) too low on average. No molecule tested an oxidation, fluoride's attack on Si, or any bond of Si or Ge but Si–O, and nothing tested HfO₂, ZrO₂, a low-k film or any III–V compound but AlN. For Si–N bonds, ωB97M-V's barriers are 38 kJ/mol (40%) too low on average against six etch rates of silicon nitride, and they wrongly make it faster than silica in dilute HF. In our own tests, three new searches in place of the one, with an earlier and less thorough way of following them up, moved 102 barriers by 4 kJ/mol (6%) on average, 13 of them by over 10, and by at most 26. Converging and vibrating the structures again in a triple-zeta basis on every atom moved 21 smaller cases' barriers by 1.2 kJ/mol (1.4%) on average, and by at most 4. The forces leave out the grid's response. Adding it, on a finer grid, moved 34 structures' free energies by 0.3 kJ/mol on average (0.4% of a typical barrier), and by at most 3.", "separate_reactants": {"about": "The zero of every level is the cluster alone at 1 mol/L, and the etchant together with its waters at 1 mol/L, each in the continuum. That leaves out the coming together of H₃PO₄ and H₃O⁺ from a dilute bath, whose free energy is +10 kJ/mol by ωB97M-V at 1 mol/L, from three waters round each. The etchant's waters are arranged as in a further search, for forms with fewer hydrogen bonds, whose softer vibrations lower the free energy. ", "cluster": {"centre": "Si2", "centre's_charge": 1.74, "centre's_neighbours": [{"atoms": "Si2–N5", "group": "NH(Si), which leaves", "length_ang": 1.733, "bond_order": 0.74, "charge": -1.2, "hydrogen_bonds_accepted": 0}, {"atoms": "Si2–N1", "group": "NH₂", "length_ang": 1.723, "bond_order": 0.79, "charge": -1.05, "hydrogen_bonds_accepted": 0, "angle_from_the_leaving_atom": 103}, {"atoms": "Si2–N3", "group": "NH₂", "length_ang": 1.719, "bond_order": 0.81, "charge": -1.06, "hydrogen_bonds_accepted": 0, "angle_from_the_leaving_atom": 121}, {"atoms": "Si2–N4", "group": "NH₂", "length_ang": 1.72, "bond_order": 0.81, "charge": -1.05, "hydrogen_bonds_accepted": 0, "angle_from_the_leaving_atom": 104}], "highest_filled_eV": -9.282, "lowest_empty_eV": 0.824}, "etchant_with_its_waters": {"molecules": "H₄PO₄⁺ + 4 H₂O", "highest_filled_eV": -12.009, "imaginary_modes_counted_as_real_per_cm": ["22i"]}}, "mechanism": "associative: the centre takes a new group, and the bond breaks afterwards", "lowest_path_found": [{"point": "the reactants' complex", "molecules": "Si₂H₁₂N₄²⁺ + H₂PO₄⁻ + 4 H₂O", "free_energy_at_25_C_kJ_per_mol": {"ωB97M-V": -30.3, "PBE0-D3(BJ)": -44.2, "r²SCAN-D4": -38.0, "LC-ωPBE-D3(BJ)": -37.3, "ωB97M-V in C-PCM": -19.7}, "energy_without_thermal_terms_by_ωB97M-V_kJ_per_mol": -122.7, "centre": "Si2", "centre's_charge": 1.81, "centre's_neighbours": [{"atoms": "Si2–N5", "group": "NH(Si), which leaves", "length_ang": 1.681, "bond_order": 0.9, "charge": -1.18, "hydrogen_bonds_accepted": 0}, {"atoms": "Si2–N1", "group": "NH₃", "length_ang": 1.809, "bond_order": 0.6, "charge": -0.82, "hydrogen_bonds_accepted": 0, "angle_from_the_leaving_atom": 106}, {"atoms": "Si2–N3", "group": "NH₂", "length_ang": 1.67, "bond_order": 0.94, "charge": -1.03, "hydrogen_bonds_accepted": 0, "angle_from_the_leaving_atom": 115}, {"atoms": "Si2–N4", "group": "NH₃", "length_ang": 1.808, "bond_order": 0.61, "charge": -0.82, "hydrogen_bonds_accepted": 0, "angle_from_the_leaving_atom": 114}]}, {"point": "saddle 1", "what": "Between the two ends of its descents, Si2–O11 forms.", "unstable_mode_per_cm": "90i", "that_mode_mostly_changes": ["Si2–O11"], "free_energy_at_25_C_kJ_per_mol": {"ωB97M-V": -17.9, "PBE0-D3(BJ)": -22.7, "r²SCAN-D4": -18.6, "LC-ωPBE-D3(BJ)": -21.6, "ωB97M-V in C-PCM": -12.3}, "energy_without_thermal_terms_by_ωB97M-V_kJ_per_mol": -119.6, "centre": "Si2", "centre's_charge": 1.78, "centre's_neighbours": [{"atoms": "Si2–N5", "group": "NH(Si), which leaves", "length_ang": 1.685, "bond_order": 0.9, "charge": -1.16, "hydrogen_bonds_accepted": 0}, {"atoms": "Si2–N1", "group": "NH₃", "length_ang": 1.829, "bond_order": 0.6, "charge": -0.78, "hydrogen_bonds_accepted": 0, "angle_from_the_leaving_atom": 122}, {"atoms": "Si2–N3", "group": "NH₂", "length_ang": 1.707, "bond_order": 0.85, "charge": -1.05, "hydrogen_bonds_accepted": 0, "angle_from_the_leaving_atom": 106}, {"atoms": "Si2–N4", "group": "NH₃", "length_ang": 1.832, "bond_order": 0.58, "charge": -0.79, "hydrogen_bonds_accepted": 0, "angle_from_the_leaving_atom": 114}, {"atoms": "Si2–O11", "group": "O(P)", "length_ang": 2.4, "bond_order": 0.16, "charge": -1.04, "hydrogen_bonds_accepted": 0, "angle_from_the_leaving_atom": 78}], "other_imaginary_modes_counted_as_real_per_cm": ["62i"]}, {"point": "intermediate 1", "what": "an adduct", "molecules": "Si₂H₁₄PN₄O₄⁺ + 4 H₂O", "free_energy_at_25_C_kJ_per_mol": {"ωB97M-V": -94.3, "PBE0-D3(BJ)": -101.2, "r²SCAN-D4": -99.7, "LC-ωPBE-D3(BJ)": -101.5, "ωB97M-V in C-PCM": -87.8}, "energy_without_thermal_terms_by_ωB97M-V_kJ_per_mol": -202.6, "centre": "Si2", "centre's_charge": 1.74, "centre's_neighbours": [{"atoms": "Si2–N5", "group": "NH(Si), which leaves", "length_ang": 1.721, "bond_order": 0.81, "charge": -1.18, "hydrogen_bonds_accepted": 0}, {"atoms": "Si2–N1", "group": "NH₃", "length_ang": 1.972, "bond_order": 0.45, "charge": -0.76, "hydrogen_bonds_accepted": 0, "angle_from_the_leaving_atom": 91}, {"atoms": "Si2–N3", "group": "NH₂", "length_ang": 1.729, "bond_order": 0.8, "charge": -1.0, "hydrogen_bonds_accepted": 1, "angle_from_the_leaving_atom": 129}, {"atoms": "Si2–N4", "group": "NH₃", "length_ang": 1.952, "bond_order": 0.47, "charge": -0.76, "hydrogen_bonds_accepted": 0, "angle_from_the_leaving_atom": 93}, {"atoms": "Si2–O9", "group": "O(P)", "length_ang": 1.692, "bond_order": 0.6, "charge": -0.98, "hydrogen_bonds_accepted": 0, "angle_from_the_leaving_atom": 118}]}, {"point": "saddle 2", "what": "Between the two ends of its descents, H21 moves from O14 to N4.", "unstable_mode_per_cm": "824i", "that_mode_mostly_changes": ["N4–H21", "O14–H21"], "free_energy_at_25_C_kJ_per_mol": {"ωB97M-V": -73.1, "PBE0-D3(BJ)": -90.2, "r²SCAN-D4": -89.7, "LC-ωPBE-D3(BJ)": -87.3, "ωB97M-V in C-PCM": -56.8}, "energy_without_thermal_terms_by_ωB97M-V_kJ_per_mol": -178.2, "centre": "Si2", "centre's_charge": 1.77, "centre's_neighbours": [{"atoms": "Si2–N5", "group": "NH(Si), which leaves", "length_ang": 1.712, "bond_order": 0.84, "charge": -1.17, "hydrogen_bonds_accepted": 0}, {"atoms": "Si2–N1", "group": "NH₃", "length_ang": 1.978, "bond_order": 0.45, "charge": -0.75, "hydrogen_bonds_accepted": 0, "angle_from_the_leaving_atom": 93}, {"atoms": "Si2–N3", "group": "NH₃", "length_ang": 1.935, "bond_order": 0.48, "charge": -0.77, "hydrogen_bonds_accepted": 0, "angle_from_the_leaving_atom": 93}, {"atoms": "Si2–N4", "group": "NH₂", "length_ang": 1.79, "bond_order": 0.66, "charge": -0.91, "hydrogen_bonds_accepted": 1, "angle_from_the_leaving_atom": 123}, {"atoms": "Si2–O9", "group": "O(P)", "length_ang": 1.664, "bond_order": 0.66, "charge": -0.98, "hydrogen_bonds_accepted": 0, "angle_from_the_leaving_atom": 120}], "other_changing_bonds": [{"atoms": "N4–H21", "length_ang": 1.339, "bond_order": 0.39}, {"atoms": "O14–H21", "length_ang": 1.183, "bond_order": 0.46}]}, {"point": "intermediate 2", "what": "an adduct", "molecules": "Si₂H₁₄PN₄O₄⁺ + 4 H₂O", "free_energy_at_25_C_kJ_per_mol": {"ωB97M-V": -88.4, "PBE0-D3(BJ)": -98.7, "r²SCAN-D4": -95.5, "LC-ωPBE-D3(BJ)": -97.3, "ωB97M-V in C-PCM": -74.7}, "energy_without_thermal_terms_by_ωB97M-V_kJ_per_mol": -206.8, "centre": "Si2", "centre's_charge": 1.77, "centre's_neighbours": [{"atoms": "Si2–N5", "group": "NH(Si), which leaves", "length_ang": 1.706, "bond_order": 0.86, "charge": -1.17, "hydrogen_bonds_accepted": 0}, {"atoms": "Si2–N1", "group": "NH₃", "length_ang": 1.864, "bond_order": 0.55, "charge": -0.79, "hydrogen_bonds_accepted": 0, "angle_from_the_leaving_atom": 119}, {"atoms": "Si2–N3", "group": "NH₃", "length_ang": 1.956, "bond_order": 0.47, "charge": -0.77, "hydrogen_bonds_accepted": 0, "angle_from_the_leaving_atom": 93}, {"atoms": "Si2–N4", "group": "NH₃", "length_ang": 1.915, "bond_order": 0.51, "charge": -0.78, "hydrogen_bonds_accepted": 0, "angle_from_the_leaving_atom": 93}, {"atoms": "Si2–O9", "group": "O(P)", "length_ang": 1.645, "bond_order": 0.69, "charge": -0.98, "hydrogen_bonds_accepted": 0, "angle_from_the_leaving_atom": 125}]}, {"point": "saddle 3", "what": "Between the two ends of its descents, Si2–O15 forms.", "unstable_mode_per_cm": "61i", "that_mode_mostly_changes": ["Si2–O15"], "free_energy_at_25_C_kJ_per_mol": {"ωB97M-V": -65.4, "PBE0-D3(BJ)": -69.8, "r²SCAN-D4": -70.6, "LC-ωPBE-D3(BJ)": -73.3, "ωB97M-V in C-PCM": -55.2}, "energy_without_thermal_terms_by_ωB97M-V_kJ_per_mol": -186.9, "centre": "Si2", "centre's_charge": 1.76, "centre's_neighbours": [{"atoms": "Si2–N5", "group": "NH(Si), which leaves", "length_ang": 1.706, "bond_order": 0.83, "charge": -1.18, "hydrogen_bonds_accepted": 0}, {"atoms": "Si2–N1", "group": "NH₃", "length_ang": 1.94, "bond_order": 0.5, "charge": -0.78, "hydrogen_bonds_accepted": 0, "angle_from_the_leaving_atom": 94}, {"atoms": "Si2–N3", "group": "NH₃", "length_ang": 1.879, "bond_order": 0.55, "charge": -0.77, "hydrogen_bonds_accepted": 0, "angle_from_the_leaving_atom": 111}, {"atoms": "Si2–N4", "group": "NH₃", "length_ang": 1.884, "bond_order": 0.55, "charge": -0.77, "hydrogen_bonds_accepted": 0, "angle_from_the_leaving_atom": 111}, {"atoms": "Si2–O9", "group": "O(P)", "length_ang": 1.704, "bond_order": 0.61, "charge": -0.98, "hydrogen_bonds_accepted": 0, "angle_from_the_leaving_atom": 97}, {"atoms": "Si2–O15", "group": "OH₂", "length_ang": 2.97, "bond_order": 0.06, "charge": -0.77, "hydrogen_bonds_accepted": 1, "angle_from_the_leaving_atom": 179}]}, {"point": "intermediate 3", "what": "an adduct", "molecules": "Si₂H₁₆PN₄O₅⁺ + 3 H₂O", "free_energy_at_25_C_kJ_per_mol": {"ωB97M-V": -112.3, "PBE0-D3(BJ)": -114.9, "r²SCAN-D4": -118.7, "LC-ωPBE-D3(BJ)": -124.3, "ωB97M-V in C-PCM": -96.4}, "energy_without_thermal_terms_by_ωB97M-V_kJ_per_mol": -237.2, "centre": "Si2", "centre's_charge": 1.72, "centre's_neighbours": [{"atoms": "Si2–N5", "group": "NH(Si), which leaves", "length_ang": 1.763, "bond_order": 0.7, "charge": -1.19, "hydrogen_bonds_accepted": 0}, {"atoms": "Si2–N1", "group": "NH₃", "length_ang": 1.956, "bond_order": 0.47, "charge": -0.76, "hydrogen_bonds_accepted": 0, "angle_from_the_leaving_atom": 91}, {"atoms": "Si2–N3", "group": "NH₃", "length_ang": 1.949, "bond_order": 0.47, "charge": -0.75, "hydrogen_bonds_accepted": 0, "angle_from_the_leaving_atom": 95}, {"atoms": "Si2–N4", "group": "NH₃", "length_ang": 1.931, "bond_order": 0.49, "charge": -0.76, "hydrogen_bonds_accepted": 0, "angle_from_the_leaving_atom": 95}, {"atoms": "Si2–O9", "group": "O(P)", "length_ang": 1.728, "bond_order": 0.57, "charge": -0.98, "hydrogen_bonds_accepted": 0, "angle_from_the_leaving_atom": 91}, {"atoms": "Si2–O15", "group": "OH₂", "length_ang": 1.882, "bond_order": 0.45, "charge": -0.72, "hydrogen_bonds_accepted": 0, "angle_from_the_leaving_atom": 176}]}, {"point": "saddle 4", "what": "Between the two ends of its descents, H22 moves from O14 to O7 and H36 moves from O15 to O14.", "unstable_mode_per_cm": "413i", "that_mode_mostly_changes": ["O7–H22", "O14–H22"], "free_energy_at_25_C_kJ_per_mol": {"ωB97M-V": -111.9, "PBE0-D3(BJ)": -116.8, "r²SCAN-D4": -122.2, "LC-ωPBE-D3(BJ)": -124.8, "ωB97M-V in C-PCM": -98.0}, "energy_without_thermal_terms_by_ωB97M-V_kJ_per_mol": -225.2, "centre": "Si2", "centre's_charge": 1.72, "centre's_neighbours": [{"atoms": "Si2–N5", "group": "NH(Si), which leaves", "length_ang": 1.782, "bond_order": 0.68, "charge": -1.19, "hydrogen_bonds_accepted": 0}, {"atoms": "Si2–N1", "group": "NH₃", "length_ang": 1.974, "bond_order": 0.45, "charge": -0.76, "hydrogen_bonds_accepted": 0, "angle_from_the_leaving_atom": 89}, {"atoms": "Si2–N3", "group": "NH₃", "length_ang": 1.972, "bond_order": 0.46, "charge": -0.75, "hydrogen_bonds_accepted": 0, "angle_from_the_leaving_atom": 93}, {"atoms": "Si2–N4", "group": "NH₃", "length_ang": 1.942, "bond_order": 0.47, "charge": -0.76, "hydrogen_bonds_accepted": 0, "angle_from_the_leaving_atom": 93}, {"atoms": "Si2–O9", "group": "O(P)", "length_ang": 1.769, "bond_order": 0.52, "charge": -0.97, "hydrogen_bonds_accepted": 0, "angle_from_the_leaving_atom": 88}, {"atoms": "Si2–O15", "group": "OH", "length_ang": 1.758, "bond_order": 0.58, "charge": -0.87, "hydrogen_bonds_accepted": 1, "angle_from_the_leaving_atom": 177}], "other_changing_bonds": [{"atoms": "O7–H22", "length_ang": 1.275, "bond_order": 0.36}, {"atoms": "O14–H22", "length_ang": 1.15, "bond_order": 0.47}, {"atoms": "O14–H36", "length_ang": 1.039, "bond_order": 0.63}, {"atoms": "O15–H36", "length_ang": 1.502, "bond_order": 0.2}]}, {"point": "intermediate 4", "what": "an adduct", "molecules": "Si₂H₁₆PN₄O₅⁺ + 3 H₂O", "free_energy_at_25_C_kJ_per_mol": {"ωB97M-V": -123.8, "PBE0-D3(BJ)": -129.5, "r²SCAN-D4": -130.6, "LC-ωPBE-D3(BJ)": -136.6, "ωB97M-V in C-PCM": -117.3}, "energy_without_thermal_terms_by_ωB97M-V_kJ_per_mol": -241.1, "centre": "Si2", "centre's_charge": 1.71, "centre's_neighbours": [{"atoms": "Si2–N5", "group": "NH(Si), which leaves", "length_ang": 1.822, "bond_order": 0.63, "charge": -1.13, "hydrogen_bonds_accepted": 1}, {"atoms": "Si2–N1", "group": "NH₃", "length_ang": 1.991, "bond_order": 0.44, "charge": -0.76, "hydrogen_bonds_accepted": 0, "angle_from_the_leaving_atom": 91}, {"atoms": "Si2–N3", "group": "NH₃", "length_ang": 1.967, "bond_order": 0.47, "charge": -0.76, "hydrogen_bonds_accepted": 0, "angle_from_the_leaving_atom": 177}, {"atoms": "Si2–N4", "group": "NH₃", "length_ang": 1.96, "bond_order": 0.48, "charge": -0.76, "hydrogen_bonds_accepted": 0, "angle_from_the_leaving_atom": 92}, {"atoms": "Si2–O11", "group": "O(P)", "length_ang": 1.773, "bond_order": 0.52, "charge": -0.98, "hydrogen_bonds_accepted": 0, "angle_from_the_leaving_atom": 96}, {"atoms": "Si2–O15", "group": "OH", "length_ang": 1.718, "bond_order": 0.61, "charge": -0.88, "hydrogen_bonds_accepted": 1, "angle_from_the_leaving_atom": 92}]}, {"point": "saddle 5", "what": "Between the two ends of its descents, H33 moves from O7 to N5.", "unstable_mode_per_cm": "554i", "that_mode_mostly_changes": ["N5–H33", "O7–H33"], "free_energy_at_25_C_kJ_per_mol": {"ωB97M-V": -120.1, "PBE0-D3(BJ)": -127.4, "r²SCAN-D4": -130.1, "LC-ωPBE-D3(BJ)": -135.0, "ωB97M-V in C-PCM": -104.9}, "energy_without_thermal_terms_by_ωB97M-V_kJ_per_mol": -232.3, "centre": "Si2", "centre's_charge": 1.71, "centre's_neighbours": [{"atoms": "Si2–N5", "group": "NH(Si), which leaves", "length_ang": 1.843, "bond_order": 0.6, "charge": -1.08, "hydrogen_bonds_accepted": 1}, {"atoms": "Si2–N1", "group": "NH₃", "length_ang": 1.958, "bond_order": 0.48, "charge": -0.76, "hydrogen_bonds_accepted": 0, "angle_from_the_leaving_atom": 177}, {"atoms": "Si2–N3", "group": "NH₃", "length_ang": 1.99, "bond_order": 0.45, "charge": -0.76, "hydrogen_bonds_accepted": 0, "angle_from_the_leaving_atom": 91}, {"atoms": "Si2–N4", "group": "NH₃", "length_ang": 1.962, "bond_order": 0.48, "charge": -0.76, "hydrogen_bonds_accepted": 0, "angle_from_the_leaving_atom": 91}, {"atoms": "Si2–O11", "group": "O(P)", "length_ang": 1.765, "bond_order": 0.54, "charge": -0.99, "hydrogen_bonds_accepted": 0, "angle_from_the_leaving_atom": 96}, {"atoms": "Si2–O15", "group": "OH", "length_ang": 1.715, "bond_order": 0.61, "charge": -0.88, "hydrogen_bonds_accepted": 1, "angle_from_the_leaving_atom": 91}], "other_changing_bonds": [{"atoms": "N5–H33", "length_ang": 1.407, "bond_order": 0.32}, {"atoms": "O7–H33", "length_ang": 1.128, "bond_order": 0.51}]}, {"point": "intermediate 5", "what": "an adduct", "molecules": "Si₂H₁₆PN₄O₅⁺ + 3 H₂O", "free_energy_at_25_C_kJ_per_mol": {"ωB97M-V": -140.8, "PBE0-D3(BJ)": -143.5, "r²SCAN-D4": -143.7, "LC-ωPBE-D3(BJ)": -154.6, "ωB97M-V in C-PCM": -116.5}, "energy_without_thermal_terms_by_ωB97M-V_kJ_per_mol": -270.0, "centre": "Si2", "centre's_charge": 1.74, "centre's_neighbours": [{"atoms": "Si2–N5", "group": "NH₂(Si), which leaves", "length_ang": 1.966, "bond_order": 0.47, "charge": -0.92, "hydrogen_bonds_accepted": 0}, {"atoms": "Si2–N1", "group": "NH₃", "length_ang": 1.919, "bond_order": 0.5, "charge": -0.75, "hydrogen_bonds_accepted": 0, "angle_from_the_leaving_atom": 179}, {"atoms": "Si2–N3", "group": "NH₃", "length_ang": 1.942, "bond_order": 0.48, "charge": -0.76, "hydrogen_bonds_accepted": 0, "angle_from_the_leaving_atom": 90}, {"atoms": "Si2–N4", "group": "NH₃", "length_ang": 1.937, "bond_order": 0.49, "charge": -0.76, "hydrogen_bonds_accepted": 0, "angle_from_the_leaving_atom": 90}, {"atoms": "Si2–O11", "group": "O(P)", "length_ang": 1.734, "bond_order": 0.55, "charge": -0.99, "hydrogen_bonds_accepted": 0, "angle_from_the_leaving_atom": 87}, {"atoms": "Si2–O15", "group": "OH", "length_ang": 1.709, "bond_order": 0.65, "charge": -0.94, "hydrogen_bonds_accepted": 0, "angle_from_the_leaving_atom": 92}]}, {"point": "saddle 6", "what": "Between the two ends of its descents, Si2–N5 breaks.", "unstable_mode_per_cm": "75i", "that_mode_mostly_changes": ["Si2–N5"], "free_energy_at_25_C_kJ_per_mol": {"ωB97M-V": -98.6, "PBE0-D3(BJ)": -99.8, "r²SCAN-D4": -103.6, "LC-ωPBE-D3(BJ)": -103.6, "ωB97M-V in C-PCM": -84.5}, "energy_without_thermal_terms_by_ωB97M-V_kJ_per_mol": -216.6, "centre": "Si2", "centre's_charge": 1.82, "centre's_neighbours": [{"atoms": "Si2–N5", "group": "NH₂(Si), which leaves", "length_ang": 3.002, "bond_order": 0.07, "charge": -1.02, "hydrogen_bonds_accepted": 0}, {"atoms": "Si2–N1", "group": "NH₃", "length_ang": 1.908, "bond_order": 0.5, "charge": -0.76, "hydrogen_bonds_accepted": 0, "angle_from_the_leaving_atom": 87}, {"atoms": "Si2–N3", "group": "NH₃", "length_ang": 1.861, "bond_order": 0.55, "charge": -0.78, "hydrogen_bonds_accepted": 0, "angle_from_the_leaving_atom": 178}, {"atoms": "Si2–N4", "group": "NH₃", "length_ang": 1.921, "bond_order": 0.51, "charge": -0.77, "hydrogen_bonds_accepted": 0, "angle_from_the_leaving_atom": 90}, {"atoms": "Si2–O11", "group": "O(P)", "length_ang": 1.651, "bond_order": 0.68, "charge": -0.98, "hydrogen_bonds_accepted": 0, "angle_from_the_leaving_atom": 73}, {"atoms": "Si2–O15", "group": "OH", "length_ang": 1.652, "bond_order": 0.76, "charge": -0.89, "hydrogen_bonds_accepted": 0, "angle_from_the_leaving_atom": 73}]}, {"point": "the products' complex", "molecules": "SiH₁₁PN₃O₅⁺ + SiH₅N + 3 H₂O", "free_energy_at_25_C_kJ_per_mol": {"ωB97M-V": -114.1, "PBE0-D3(BJ)": -123.0, "r²SCAN-D4": -124.4, "LC-ωPBE-D3(BJ)": -121.5, "ωB97M-V in C-PCM": -102.3}, "energy_without_thermal_terms_by_ωB97M-V_kJ_per_mol": -232.8, "centre": "Si2", "centre's_charge": 1.84, "centre's_neighbours": [{"atoms": "Si2–N5", "group": "NH₂(Si), which leaves", "length_ang": 3.787, "bond_order": 0, "charge": -1.02, "hydrogen_bonds_accepted": 1}, {"atoms": "Si2–N1", "group": "NH₃", "length_ang": 1.858, "bond_order": 0.56, "charge": -0.79, "hydrogen_bonds_accepted": 0}, {"atoms": "Si2–N3", "group": "NH₃", "length_ang": 1.942, "bond_order": 0.48, "charge": -0.77, "hydrogen_bonds_accepted": 0}, {"atoms": "Si2–N4", "group": "NH₃", "length_ang": 1.888, "bond_order": 0.52, "charge": -0.78, "hydrogen_bonds_accepted": 0}, {"atoms": "Si2–O11", "group": "O(P)", "length_ang": 1.638, "bond_order": 0.7, "charge": -0.98, "hydrogen_bonds_accepted": 0}, {"atoms": "Si2–O15", "group": "OH", "length_ang": 1.642, "bond_order": 0.79, "charge": -0.88, "hydrogen_bonds_accepted": 0}]}], "net_reaction": {"about": "That bond's reaction with the neutral reagent, between separate molecules in the continuum with no explicit water, each at 1 mol/L but for water, which is pure. The form of N[Si](N)(N)OP(=O)(O)O that is used has NH₃(Si) and O(P) in place of the named form's NH₂(Si) and OH(P), since none was found that is clearly lower by ωB97M-V. Against eight measured equilibria, ωB97M-V's net reactions are 28 kJ/mol (109%) too favourable for the four in which HF replaces a borate's OH, and 6 (47%) off on average for the rest.", "smiles": "N[Si](N)(N)N[SiH3] + O=P(O)(O)O >> N[SiH3] + N[Si](N)(N)OP(=O)(O)O", "free_energy_at_25_C_kJ_per_mol": {"ωB97M-V": -74.6, "PBE0-D3(BJ)": -76.4, "r²SCAN-D4": -79.8, "LC-ωPBE-D3(BJ)": -78.6, "CCSD(T)": -73.0, "ωB97M-V in C-PCM": -64.8}, "energy_without_thermal_terms_by_ωB97M-V_kJ_per_mol": -85.0}, "starts_in_the_search": 8811, "series": ["Si–NHSiH₃, with NH₂ or OH on the centre, in which what changes is the number of OH groups on the centre", "Si–NHSiH₃, with NH₂ or F on the centre, in which what changes is the number of F groups on the centre", "Si–NHSiH₃, with NH₂ or H on the centre, in which what changes is the number of H groups on the centre", "Si–NHSiH₃, with NH₂ or CH₃ on the centre, in which what changes is the number of CH₃ groups on the centre", "Si–NHSiH₃, with NH₂ or SiH₃ on the centre, in which what changes is the number of SiH₃ groups on the centre", "Si–NHSiH₃, with NH₂ or OSiH₃ on the centre, in which what changes is the number of OSiH₃ groups on the centre", "Si(NH₂)–NHSiH₃, with NH₂ or NHSiH₃ on the centre, in which what changes is the number of NHSiH₃ groups on the centre", "Si(NH₂)₃ bound to N, in which what changes is the group that leaves", "Si(NH₂)₃ bound to SiH₃ through a bridge, in which what changes is the bridge", "Si(NH₂)₃–NHSiH₃ with each etchant"], "structures_ang": {"the separate cluster": ["N -0.501 1.489 0.628", "Si 0.413 0.029 0.599", "N 2.025 0.571 0.354", "N 0.536 -1.035 1.945", "N -0.399 -0.903 -0.616", "Si -1.293 -0.331 -1.976", "H -0.137 2.301 1.121", "H -1.515 1.454 0.710", "H 2.795 -0.093 0.399", "H 2.219 1.297 -0.332", "H -0.263 -1.604 2.216", "H 1.068 -0.753 2.766", "H -0.229 -1.908 -0.598", "H -1.598 -1.494 -2.849", "H -0.539 0.672 -2.774", "H -2.581 0.309 -1.592"], "the reactants' complex": ["N 1.735 0.081 1.233", "Si 1.975 1.386 0.003", "N 3.417 1.333 -0.838", "N 0.702 0.936 -1.199", "N 1.673 2.842 0.789", "Si 0.925 3.293 2.307", "O -3.184 -0.573 1.756", "P -1.716 -0.528 1.165", "O -1.705 0.134 -0.199", "O -1.373 -2.083 0.993", "O -0.805 0.103 2.184", "O -4.979 -1.254 -0.065", "O 0.765 -1.563 -2.499", "O 1.125 -2.395 0.037", "O -1.934 -1.388 -2.425", "H 2.460 0.086 1.962", "H 0.785 0.133 1.718", "H 3.589 0.686 -1.606", "H 4.275 1.738 -0.470", "H 0.926 0.079 -1.761", "H 0.555 1.694 -1.879", "H 1.945 3.656 0.228", "H -0.534 3.515 2.167", "H 1.565 4.551 2.756", "H 1.165 2.209 3.284", "H -3.882 -0.843 1.085", "H -0.248 0.720 -0.771", "H -0.456 -2.251 0.634", "H -4.538 -1.223 -0.930", "H 1.150 -1.868 -3.334", "H -5.271 -2.175 0.029", "H -0.224 -1.592 -2.606", "H 1.736 -0.876 0.803", "H 1.571 -3.247 0.163", "H 1.088 -2.234 -0.941", "H -1.926 -0.854 -1.588", "H -2.353 -2.228 -2.184"], "saddle 1": ["N 2.255 -0.407 1.083", "Si 1.849 1.189 0.287", "N 3.402 1.574 -0.308", "N 0.853 0.868 -1.216", "N 1.350 2.533 1.171", "Si -0.143 2.971 1.959", "O -2.586 0.041 1.847", "P -1.432 -0.279 0.817", "O -1.817 0.111 -0.591", "O -1.288 -1.864 0.937", "O -0.171 0.392 1.308", "O -5.027 -0.625 1.112", "O 0.960 -1.627 -2.597", "O 1.033 -2.614 -0.127", "O -1.717 -1.463 -2.764", "H 3.269 -0.559 1.147", "H 1.878 -0.428 2.039", "H 3.567 2.472 -0.760", "H 4.008 0.859 -0.707", "H 1.113 -0.010 -1.721", "H 1.018 1.628 -1.889", "H 2.074 3.252 1.232", "H -1.327 2.892 1.077", "H 0.057 4.412 2.286", "H -0.399 2.282 3.244", "H -3.510 -0.224 1.549", "H -0.178 0.792 -1.073", "H -0.450 -2.219 0.520", "H -5.181 -0.409 0.178", "H 1.414 -1.924 -3.400", "H -5.167 -1.584 1.168", "H -0.016 -1.636 -2.794", "H 1.838 -1.252 0.613", "H 1.386 -3.510 -0.012", "H 1.071 -2.405 -1.098", "H -1.816 -0.929 -1.932", "H -2.168 -2.302 -2.585"], "intermediate 1": ["N 0.269 1.671 2.287", "Si -0.179 1.290 0.405", "N 1.304 2.033 -0.084", "N -0.531 0.749 -1.438", "N -1.732 2.006 0.597", "Si -3.122 2.197 -0.427", "O -1.256 -1.050 2.886", "P -0.798 -1.461 1.539", "O -0.008 -0.354 0.765", "O 0.200 -2.673 1.558", "O -2.028 -1.860 0.648", "O 1.029 -1.599 -2.187", "O 3.325 0.113 0.594", "O 2.321 -2.315 0.117", "O -1.502 -2.504 -1.795", "H 1.215 1.352 2.520", "H 0.224 2.664 2.541", "H 3.014 -2.991 0.176", "H 1.447 2.267 -1.065", "H -0.575 1.518 -2.115", "H 0.206 0.100 -1.766", "H -1.890 2.443 1.506", "H -4.198 2.796 0.395", "H -2.845 3.076 -1.593", "H -3.570 0.888 -0.968", "H 1.513 -1.820 -2.996", "H 1.696 2.775 0.494", "H -1.395 0.207 -1.542", "H 2.649 0.777 0.298", "H 1.579 -1.930 -1.437", "H 4.121 0.312 0.078", "H -0.362 1.167 2.921", "H -1.813 -2.135 -0.314", "H 2.755 -1.438 0.323", "H -1.545 -3.463 -1.932", "H -0.566 -2.246 -1.996", "H 1.048 -2.562 1.005"], "saddle 2": ["N 1.137 -0.367 -1.196", "Si 0.938 0.611 0.512", "N 0.564 1.505 2.186", "N 0.765 -0.982 1.312", "N 2.443 1.404 0.326", "Si 3.704 1.392 -0.874", "O -2.031 0.925 -2.043", "P -1.956 1.183 -0.573", "O -0.444 1.295 -0.112", "O -2.508 2.673 -0.352", "O -2.676 0.231 0.353", "O -2.063 0.637 3.008", "O -1.388 -1.401 -3.234", "O -1.474 -2.044 0.850", "O -1.091 -3.342 -1.387", "H 0.323 -0.969 -1.370", "H 1.953 -0.987 -1.268", "H -0.353 1.203 2.576", "H 0.495 2.520 2.056", "H 0.861 -0.967 2.331", "H -0.421 -1.557 1.080", "H 2.675 2.044 1.087", "H 4.763 2.312 -0.405", "H 3.199 1.838 -2.198", "H 4.264 0.028 -1.056", "H -2.048 -0.232 3.437", "H 1.269 1.352 2.916", "H 1.433 -1.683 0.977", "H -0.585 -1.231 -3.749", "H -2.368 0.461 2.086", "H -1.605 -0.537 -2.794", "H 1.168 0.265 -2.004", "H -1.203 -2.657 -2.100", "H -1.368 -2.578 -0.003", "H -2.049 -1.251 0.622", "H -1.747 -4.029 -1.579", "H -2.574 2.937 0.581"], "intermediate 2": ["N -1.227 0.867 1.223", "Si -0.782 0.223 -0.469", "N -0.021 1.989 -0.827", "N -1.430 -1.507 0.035", "N -1.909 0.360 -1.741", "Si -2.290 1.566 -2.946", "O 2.342 -2.288 -0.890", "P 2.071 -1.069 -0.068", "O 0.744 -0.373 -0.613", "O 3.196 0.012 -0.392", "O 1.942 -1.246 1.427", "O 2.398 2.285 0.785", "O -0.062 -3.269 -1.824", "O 1.134 0.924 2.747", "O -0.245 -2.390 2.516", "H -0.386 0.912 1.860", "H -1.615 1.818 1.204", "H 0.387 2.029 -1.768", "H -0.658 2.791 -0.746", "H -2.451 -1.577 0.098", "H -1.110 -2.206 -0.666", "H -2.515 -0.455 -1.850", "H -2.680 2.851 -2.312", "H -3.413 1.033 -3.747", "H -1.123 1.839 -3.823", "H 2.962 3.053 0.962", "H 0.782 2.190 -0.200", "H -1.056 -1.847 0.946", "H -0.111 -4.220 -1.647", "H 2.049 1.978 1.657", "H 0.838 -2.996 -1.517", "H -1.921 0.294 1.717", "H -0.148 -3.353 2.560", "H 1.169 0.872 3.714", "H 1.502 0.069 2.393", "H 0.618 -2.057 2.162", "H 3.018 0.896 0.041"], "saddle 3": ["N 0.651 -1.098 2.220", "Si 0.623 0.208 0.786", "N 1.257 -1.187 -0.302", "N -1.022 0.789 1.497", "N 1.915 1.118 1.427", "Si 2.650 2.541 0.751", "O -1.310 1.626 -2.437", "P 0.113 1.262 -2.136", "O 0.319 1.201 -0.565", "O 1.092 2.447 -2.603", "O 0.678 0.008 -2.751", "O -0.984 -2.144 -2.883", "O -1.500 -2.970 1.910", "O -3.012 0.908 -0.529", "O -1.597 -1.439 -0.300", "H 1.548 -1.595 2.270", "H -0.088 -1.835 2.153", "H 1.200 -0.920 -1.309", "H 2.244 -1.381 -0.090", "H -1.444 0.210 2.231", "H -1.763 0.928 0.774", "H -2.479 1.253 -1.298", "H 3.670 2.989 1.731", "H 1.671 3.636 0.543", "H 3.324 2.270 -0.541", "H -0.438 -2.937 -2.993", "H 0.751 -2.073 -0.203", "H -0.867 1.714 1.920", "H -1.659 -2.536 1.034", "H -0.353 -1.384 -2.945", "H -1.243 -3.881 1.704", "H 0.532 -0.657 3.140", "H -1.416 -1.786 -1.207", "H -3.866 1.362 -0.538", "H 2.334 0.808 2.304", "H -2.320 -0.790 -0.419", "H 0.788 3.334 -2.347"], "intermediate 3": ["N 0.411 -1.937 2.052", "Si 0.421 -0.508 0.718", "N 1.425 -1.703 -0.449", "N -0.852 0.452 1.808", "N 1.841 0.223 1.465", "Si 2.674 1.619 0.906", "O -1.488 1.593 -1.910", "P -0.090 1.018 -1.966", "O 0.395 0.714 -0.502", "O 0.929 2.157 -2.471", "O 0.151 -0.161 -2.866", "O -1.110 -2.454 -2.329", "O -1.780 2.906 0.509", "O -3.179 0.070 -0.469", "O -1.099 -1.369 0.018", "H 1.292 -2.463 2.076", "H -0.334 -2.622 1.888", "H 1.348 -1.390 -1.426", "H 2.418 -1.668 -0.204", "H -0.420 0.727 2.694", "H -1.712 -0.054 2.046", "H -2.686 0.667 -1.093", "H 3.788 1.871 1.861", "H 1.840 2.851 0.863", "H 3.277 1.455 -0.444", "H -0.529 -3.206 -2.520", "H 1.151 -2.692 -0.441", "H -1.149 1.337 1.349", "H -1.107 3.601 0.571", "H -0.647 -1.652 -2.696", "H -1.685 2.542 -0.403", "H 0.278 -1.589 3.009", "H -1.048 -1.911 -0.840", "H -3.810 -0.422 -1.016", "H 2.210 -0.179 2.324", "H -1.959 -0.829 -0.100", "H 0.834 3.007 -2.010"], "saddle 4": ["N 0.439 -1.957 2.120", "Si 0.370 -0.555 0.733", "N 1.432 -1.739 -0.433", "N -0.834 0.466 1.864", "N 1.820 0.194 1.446", "Si 2.649 1.572 0.848", "O -1.575 1.493 -1.847", "P -0.117 1.003 -1.937", "O 0.398 0.713 -0.500", "O 0.752 2.246 -2.447", "O 0.142 -0.126 -2.882", "O -1.084 -2.505 -2.384", "O -1.746 2.980 0.574", "O -3.082 0.030 -0.647", "O -1.085 -1.321 0.110", "H 1.326 -2.472 2.129", "H -0.303 -2.650 1.986", "H 1.353 -1.433 -1.411", "H 2.423 -1.688 -0.185", "H -0.390 0.725 2.749", "H -1.707 -0.019 2.091", "H -2.427 0.738 -1.274", "H 3.791 1.827 1.773", "H 1.839 2.822 0.811", "H 3.227 1.396 -0.512", "H -0.478 -3.227 -2.609", "H 1.166 -2.729 -0.420", "H -1.106 1.357 1.409", "H -1.043 3.646 0.597", "H -0.632 -1.679 -2.688", "H -1.710 2.609 -0.332", "H 0.328 -1.591 3.072", "H -1.008 -1.890 -0.689", "H -3.629 -0.508 -1.243", "H 2.203 -0.193 2.306", "H -2.347 -0.592 -0.255", "H 0.642 3.057 -1.922"], "intermediate 4": ["N -0.626 1.999 -1.225", "Si 0.074 0.411 -0.249", "N 0.582 1.673 1.171", "N 1.809 0.836 -1.057", "N -0.374 -0.686 -1.633", "Si -2.040 -1.110 -1.954", "O 0.898 -2.817 -0.768", "P 1.353 -2.299 0.650", "O 2.807 -2.510 0.893", "O 0.524 -3.074 1.742", "O 0.914 -0.817 0.714", "O -2.233 2.509 1.724", "O 3.997 -0.021 0.674", "O -1.864 -2.090 1.933", "O -1.438 0.142 0.520", "H -0.297 2.914 -0.900", "H -1.649 2.031 -1.166", "H 1.290 2.374 0.929", "H 0.957 1.148 1.966", "H 2.593 0.596 -0.417", "H 1.939 1.819 -1.319", "H 0.124 -0.512 -2.509", "H -2.545 -2.094 -0.971", "H -2.059 -1.748 -3.298", "H -2.964 0.051 -2.001", "H -0.237 2.191 1.521", "H 1.988 0.299 -1.911", "H 3.676 -0.950 0.770", "H -0.404 1.960 -2.226", "H -2.665 2.495 2.593", "H -1.748 -1.249 1.408", "H -2.740 3.149 1.200", "H 0.348 -2.067 -1.235", "H -0.443 -2.756 1.823", "H -2.521 -2.606 1.441", "H 4.849 -0.094 0.218", "H -1.876 0.906 0.949"], "saddle 5": ["N 0.801 1.711 1.471", "Si 0.162 0.534 0.043", "N -0.764 2.144 -0.671", "N 1.717 1.109 -1.006", "N -0.448 -0.484 -1.367", "Si -2.142 -0.962 -1.459", "O 1.049 -2.481 -1.002", "P 1.699 -2.151 0.388", "O 3.173 -2.322 0.402", "O 1.054 -3.097 1.479", "O 1.215 -0.708 0.725", "O -1.924 2.266 2.544", "O 2.514 -0.957 -2.959", "O -1.308 -2.289 2.199", "O -1.197 0.094 0.992", "H 1.334 1.158 2.150", "H 0.015 2.131 1.988", "H -0.799 2.152 -1.696", "H -0.356 3.045 -0.399", "H 1.992 0.406 -1.721", "H 2.545 1.211 -0.410", "H -0.131 -0.155 -2.284", "H -2.426 -2.053 -0.504", "H -2.349 -1.476 -2.838", "H -3.082 0.164 -1.247", "H -1.739 2.171 -0.357", "H 1.622 1.997 -1.509", "H 2.165 -1.683 -2.404", "H 1.411 2.485 1.187", "H -2.210 2.129 3.461", "H -1.313 -1.393 1.762", "H -2.553 2.906 2.176", "H 0.312 -1.661 -1.245", "H 0.109 -2.843 1.752", "H -2.020 -2.785 1.765", "H 3.473 -1.093 -2.969", "H -1.601 0.780 1.563"], "intermediate 5": ["N -0.886 0.437 -1.469", "Si 0.510 -0.739 -0.876", "N 1.783 0.728 -0.894", "N -0.793 -2.163 -0.726", "N 1.931 -1.964 -0.289", "Si 2.222 -2.169 1.500", "O -1.881 0.908 1.170", "P -0.600 0.444 1.851", "O 0.315 1.719 2.167", "O -0.743 -0.331 3.117", "O 0.236 -0.394 0.801", "O 0.506 3.218 -0.056", "O -2.195 3.344 0.046", "O -3.375 -1.136 0.176", "O 0.797 -1.110 -2.519", "H -1.510 -0.019 -2.141", "H -0.536 1.272 -1.947", "H 2.517 0.640 -0.183", "H 1.338 1.643 -0.694", "H -0.546 -2.871 -0.028", "H -0.912 -2.662 -1.614", "H 2.818 -1.688 -0.735", "H 1.003 -2.736 2.097", "H 2.644 -0.873 2.054", "H 3.333 -3.144 1.589", "H 2.258 0.822 -1.796", "H -1.736 -1.832 -0.435", "H 0.443 2.328 1.388", "H -1.464 0.760 -0.674", "H -0.464 3.421 -0.112", "H 1.659 -1.462 -2.775", "H -2.539 3.995 0.675", "H 1.755 -2.889 -0.705", "H -3.755 -1.675 0.885", "H -2.934 -0.378 0.634", "H -2.163 2.486 0.543", "H 0.965 4.071 -0.026"], "saddle 6": ["N -1.316 0.689 -1.525", "Si 0.325 -0.198 -1.127", "N 1.302 1.252 -1.763", "N 1.917 -1.158 -0.642", "N -1.345 -2.501 -0.167", "Si -2.606 -2.030 0.917", "O -0.616 1.343 2.509", "P 0.469 0.471 1.944", "O 1.807 1.318 1.691", "O 0.866 -0.755 2.707", "O 0.002 0.075 0.469", "O 1.090 3.372 0.093", "O -1.532 2.848 0.462", "O 1.227 -3.074 1.396", "O 0.049 -1.162 -2.439", "H -1.419 0.961 -2.508", "H -1.463 1.529 -0.933", "H 0.956 1.565 -2.679", "H 2.300 1.054 -1.902", "H 2.555 -0.588 -0.075", "H 2.468 -1.500 -1.438", "H -0.550 -2.997 0.240", "H -1.995 -1.671 2.215", "H -3.642 -3.074 1.159", "H -3.314 -0.850 0.352", "H 1.260 2.089 -1.132", "H 1.694 -1.983 -0.043", "H 1.642 2.164 1.195", "H -2.104 0.065 -1.324", "H 0.107 3.419 0.213", "H 0.566 -1.969 -2.574", "H -2.259 3.447 0.686", "H -1.606 -2.933 -1.052", "H 1.964 -3.564 1.789", "H 1.109 -2.266 1.963", "H -1.326 2.330 1.286", "H 1.420 4.281 0.035"], "the products' complex": ["N -1.273 0.389 -1.915", "Si 0.287 -0.243 -1.129", "N 1.150 1.402 -1.696", "N -0.590 -1.822 -0.581", "N 1.240 -2.812 1.486", "Si 2.912 -2.797 1.017", "O -1.418 0.883 1.831", "P 0.084 0.716 1.865", "O 0.789 2.142 1.975", "O 0.663 -0.175 2.910", "O 0.555 0.205 0.423", "O 0.022 3.599 -0.142", "O -2.352 2.312 -0.205", "O -2.983 -1.112 0.893", "O 1.296 -1.168 -2.036", "H -1.117 0.826 -2.833", "H -1.737 1.131 -1.320", "H 1.157 1.565 -2.710", "H 2.134 1.399 -1.403", "H 0.044 -2.322 0.091", "H -0.794 -2.469 -1.350", "H 0.882 -3.695 1.855", "H 3.231 -1.441 0.514", "H 3.108 -3.797 -0.062", "H 3.869 -3.120 2.112", "H 0.740 2.247 -1.252", "H -1.480 -1.657 -0.068", "H 0.531 2.772 1.243", "H -1.989 -0.332 -2.066", "H -0.938 3.381 -0.214", "H 2.019 -0.768 -2.542", "H -3.294 2.535 -0.174", "H 0.966 -2.046 2.116", "H -3.221 -1.724 1.604", "H -2.458 -0.395 1.330", "H -2.135 1.826 0.638", "H 0.099 4.563 -0.205"]}, "run_times": ["search by a learned potential (OrbMol-v2) plus a model of solvation (37 atoms): 1,236 s on 32 vCPUs (AMD EPYC).", "convergence of saddles, with the descents to their ends, by B3LYP-D4 in C-PCM water, in PySCF, 6 runs (37 atoms): 987 to 1,611 s each on 16 vCPUs (AMD EPYC).", "relaxation of the lowest candidates by B3LYP-D4 in C-PCM water, in PySCF, 8 runs (37 atoms): 116 to 1,791 s each on 16 vCPUs (AMD EPYC, Intel Xeon).", "vibrations by B3LYP-D4 in C-PCM water, in PySCF, 13 runs (37 atoms): 1,232 to 3,913 s each on 32 vCPUs (AMD EPYC, Intel Xeon).", "def2-TZVPD single points in PySCF, in four functionals in SMD water, and in ωB97M-V also in C-PCM and a vacuum, 13 runs (37 atoms): 1,176 to 1,526 s each on 8 vCPUs (AMD EPYC, Intel Xeon).", "search by a learned potential (OrbMol-v2) plus a model of solvation, 6 runs (16 to 21 atoms): 94 to 1,065 s each on 16 vCPUs (AMD EPYC, Intel Xeon).", "relaxation of the lowest candidates by B3LYP-D4 in C-PCM water, in PySCF, 3 runs (7 to 16 atoms): 19 to 183 s each on 4 vCPUs (AMD EPYC, Intel Xeon).", "vibrations by B3LYP-D4 in C-PCM water, in PySCF, 4 runs (16 to 21 atoms): 174 to 357 s each on 16 vCPUs (AMD EPYC, Intel Xeon).", "relaxation of the lowest candidates by B3LYP-D4 in C-PCM water, in PySCF, 3 runs (17 to 21 atoms): 169 to 338 s each on 8 vCPUs (AMD EPYC, Intel Xeon).", "def2-TZVPD single points in PySCF, in four functionals in SMD water, and in ωB97M-V also in C-PCM and a vacuum, 6 runs (7 to 21 atoms): 45 to 501 s each on 4 vCPUs (AMD EPYC, Intel Xeon).", "search by a learned potential (OrbMol-v2) plus a model of solvation, 2 runs (7 to 8 atoms): 22 to 161 s each on 4 vCPUs (AMD EPYC).", "vibrations by B3LYP-D4 in C-PCM water, in PySCF, 2 runs (7 to 8 atoms): 32 to 79 s each on 4 vCPUs (AMD EPYC)."]}